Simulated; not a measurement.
{"formula": "Sc5Mg2RuIr2", "space_group": "P4/mbm", "property": "plasma frequency and Fermi velocity", "method": {"name": "r²SCAN", "program": "The DFT code and BoltzTraP2 26.3.1", "known_error": "In our tests on 28 metals, its plasma frequencies missed the measured ones by 13% in the median and were mostly too high, most of all in the magnets Fe and FeSn, at 1.7 and 2.6 times the measured."}, "notes": ["BoltzTraP2 interpolated the bands from 381 irreducible k-points. The sums over the Fermi surface are at 300 K, without spin–orbit coupling. The plasma frequency is Drude's, unscreened. All electrons are taken to have one mean free path λ, which isn't calculated. Correlations that make electrons heavier are left out."], "values": {"plasma_frequency_eV": 2.45, "rms_fermi_velocity_1e5_m_per_s": 2.12, "resistivity_times_mean_free_path_1e-16_ohm_m2": 23.3, "lowest_plasma_frequency_eV": 1.85, "highest_plasma_frequency_eV": 3.35, "resistivity_times_mean_free_path_along_best_axis_1e-16_ohm_m2": 16.7, "resistivity_times_mean_free_path_along_worst_axis_1e-16_ohm_m2": 29.0}, "structure": {"cell": {"a": 11.133, "c": 3.255}, "sites": [["Sc", "2c", 0, 0.5, 0.5], ["Sc", "8j", 0.0587, 0.1922, 0.5], ["Mg", "4g", 0.1818, 0.6818, 0], ["Ru", "2a", 0, 0, 0], ["Ir", "4g", 0.3656, 0.8656, 0]], "relaxed_in": "r²SCAN", "starting_structure": "a calculated one from the Alexandria database"}, "ground_state": {"method": "r²SCAN", "program": "dft", "energy_above_hull_meV_per_atom": 116, "magnetic_order": "none"}, "notes_on_the_results": {"notes": ["The plasma frequency is 1.85 eV in the ab plane and 3.35 along c, with a root mean square of 2.45. On their own k-mesh, these sums have 1.04 states per eV and atom at the Fermi level.", "The resistivity times λ is 29.0 × 10⁻¹⁶ Ω m² in the ab plane and 16.7 along c, with a harmonic mean of 23.3."]}, "run_times": {"this_property": ["r²SCAN single point with band energies, 7 runs (20 atoms, 108 k-points): from 14 s (bands at 33 k-points) to 2.8 min (bands at 320 k-points) on 16 vCPUs, summing to 7.8 min.", "BoltzTraP2, band interpolation and Boltzmann transport, 4 runs (20 atoms, 14 bands): from 3 s (33 irreducible k-points) to 5 s (381 irreducible k-points) on 4 vCPUs (AMD EPYC), summing to 15 s.", "Together these used 2.1 vCPU-hours."]}}